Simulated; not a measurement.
{"formula": "LaTa2N4", "space_group": "Cmcm", "property": "relaxed structure and formation energy", "method": {"name": "r²SCAN", "program": "dft", "known_error": "On compounds other than oxides and halides in our tests, it missed measured formation enthalpies by 0.06 eV per atom and volumes by 1.6% on average. Its competing phases and elements may have used one too. Put on one zero, their energies agreed within 0.13 meV per atom in nine of ten, but about one magnetic run in fifty ended in another state."}, "notes": ["A learned potential took the relaxation's first steps, and DFT finished it. No distortion of lower symmetry was looked for, except any that an order of spins or orbitals brings, so the crystal may be unstable against one.", "The values with spin–orbit coupling rest on a further run, with no atom moved. All the others leave it out.", "The hull is built from a list of measured and predicted phases of these elements, in the same method. Most of those were relaxed by a learned potential and then loosely by DFT, which in a few left the potential's cell as it was.", "In our tests the cohesive energies of 22 transition metals missed by 0.4 eV per atom on average, and a compound carries its elements' errors in proportion.", "The states at the Fermi level are averaged over about 0.1 eV.", "A label such as N1 counts that element's sites, in the structure's order.", "The formation energy is relative to double hcp La, bcc Ta and N₂ molecules.", "Our list of phases has no other structure of this formula, so none was compared."], "values": {"formation_energy_eV_per_atom": -1.471, "energy_above_hull_meV_per_atom": 4, "cohesive_energy_eV_per_atom": 7.04, "band_gap_eV": 0.0, "states_at_fermi_level_per_eV_per_atom": 0.18, "unenhanced_sommerfeld_coefficient_mJ_per_K2_per_mol_of_atoms": 0.44, "density_g_per_cm3": 10.62, "volume_Å3_per_atom": 12.43, "magnetic_order": "none", "formation_energy_with_spin_orbit_eV_per_atom": -1.466, "band_gap_with_spin_orbit_eV": 0.0, "states_at_fermi_level_with_spin_orbit_per_eV_per_atom": 0.19, "dimensions_of_bonding": 3, "is_polar": false, "nearest_neighbours_Å": {"Ta–N": 2.04, "La–N": 2.53}, "neighbours": {"La": "9 N (6 at 2.53 to 2.54 and 3 at 2.90 to 3.20 Å), 2 La at 3.19 Å and 10 Ta (2 at 3.27, 4 at 3.58 and 4 at 3.69 Å)", "Ta": "6 N at 2.04 to 2.19 Å, 5 Ta (1 at 3.00, 2 at 3.19 and 2 at 3.26 Å) and 5 La (1 at 3.27, 2 at 3.58 and 2 at 3.69 Å) [TaN₆ octahedron, angles 80 to 97°]", "N1": "4 Ta at 2.19 Å and 2 La at 2.90 Å", "N2": "2 Ta at 2.04 Å (147° apart) and 2 La at 2.53 Å", "N3": "3 Ta (1 at 2.11 and 2 at 2.15 Å) and 2 La at 2.54 Å"}, "lowest_mixture_of_other_formulas": [{"formula": "La3Ta2N6", "space_group": "I4/mmm", "share_of_atoms": 0.524, "formation_energy_eV_per_atom": -1.643, "structure_is_from": "the Materials Project"}, {"formula": "Ta3N5", "space_group": "Cmcm", "share_of_atoms": 0.381, "formation_energy_eV_per_atom": -1.274, "structure_is_from": "the Materials Project"}, {"formula": "TaN", "space_group": "P-62m", "share_of_atoms": 0.095, "formation_energy_eV_per_atom": -1.359, "structure_is_from": "the Materials Project"}], "energy_above_that_mixture_meV_per_atom": 4}, "structure": {"cell": {"a": 3.192, "b": 10.326, "c": 10.561}, "sites": [["La", "4c", 0, 0.1163, 0.25], ["Ta", "8f", 0, 0.3707, 0.0651], ["N", "4a", 0, 0, 0], ["N", "4c", 0, 0.4264, 0.25], ["N", "8f", 0, 0.2632, 0.6053]], "relaxed_in": "r²SCAN", "before_relaxation": {"source": "a calculated one from the Alexandria database", "space_group": "Cmcm", "cell": {"a": 3.203, "b": 10.377, "c": 10.588}, "sites": [["La", "4c", 0, 0.1161, 0.25], ["Ta", "8f", 0, 0.3706, 0.0647], ["N", "4a", 0, 0, 0], ["N", "4c", 0, 0.4277, 0.25], ["N", "8f", 0, 0.2641, 0.6067]]}}, "notes_on_the_results": {"notes": ["Through its 9 N, La shares faces with 2 La and 2 Ta, edges with 8 Ta, and corners with 6 La and 4 Ta. Through its 6 N, Ta shares a face with 1 La, edges with 4 La and 5 Ta, and corners with 2 La and 3 Ta (Ta–N–Ta 147 to 180°).", "The relaxed crystal is itself among the listed phases, one from Alexandria.", "No lower state came from starting with parallel spins."]}, "run_times": {"relaxation_and_ground_state": ["The learned potential PET-MAD, first guess at the structure, which DFT may not use (14 atoms): 14 s on 4 vCPUs (Intel Xeon).", "r²SCAN single point, 5 runs (14 atoms): from 10 s (80 k-points, spin-polarised) to 21 s (576 k-points) on 4 vCPUs, summing to 72 s.", "r²SCAN relaxation, 2 runs (14 atoms, 6 steps): 34 s (576 k-points) and 39 s (240 k-points) on 4 vCPUs.", "r²SCAN single point with band energies (14 atoms, 288 k-points, bands at 240 k-points): 38 s on 4 vCPUs (Intel Xeon 6975P-C).", "r²SCAN single point with density of states (14 atoms, 96 k-points, 768-point k-mesh for the density of states): 29 s on 4 vCPUs (Intel Xeon Platinum 8488C).", "r²SCAN+SOC single point with density of states (14 atoms, 96 k-points, 768-point k-mesh for the density of states): 2.3 min on 4 vCPUs (Intel Xeon Platinum 8175M).", "Together these used 24 vCPU-minutes."]}}